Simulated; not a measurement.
{"material": "amorphous SiO₂/largely crystalline HfO₂ with an oxide layer of 50% La and 50% W, at 10.9×10¹⁴ cations/cm²", "family": "thinner and thicker dipole layers between amorphous silica and largely crystalline hafnia", "design": {"dopant": "W", "codopant": "La", "share": 50, "cations": 12}, "added_cations_1e14_per_cm2": {"La": 5.44, "W": 5.44}, "method": "Learned potentials made this structure. NEP89 quenched the two films, and PET-MAD relaxed them, and then, with every mass set to 25 u, melted the middle of the stack at 5000 K, held it at 3200 K for 4.5 ps, cooled it to 1400 K in 9 ps and then to 100 K, and relaxed it. r²SCAN at 500 eV (PAW, Γ point, dipole correction) then relaxed it for up to 12 steps, towards 0.12 eV/Å. Atoms tagged 0 stayed where the potentials put them, and those tagged 2 moved as one body. The undoped stacks' and crystalline oxides' values were calculated beforehand in the DFT code, with the same PAW files. A threshold shift is the vacuum step of a blank, which is the same stack with a layer of HfO₂, less this stack's. The blank's layer has as many cations as this one. What HSE06 adds to the blank is taken from a blank with eight. No cell was tested for whether bonds still join the silica to the hafnia.", "check_against_measurements": "At this dose the method failed its check. With La, Al and Y, mean shifts from the blank were 0.37 V off, where predicting no shift gives 0.29, though the three came out in the measured order. From the stack with no layer, which wasn't the check's zero, they were 0.20 V off. The measured values were interpolated or scaled from other doses, and the other elements and quantities are unchecked at this one. Measured with La alone, in other stacks: −55 mV for each 10¹⁴/cm² (Suarez-Segovia et al., IEEE Electron Device Letters), and −0.35 V from a cap of unknown dose (Sato et al., VLSI Symposium 2008). No measured shift was compared for W.", "limits": "There is no silicon channel, gate metal or fixed charge, and the layer was put at the interface by hand. The potentials have no explicit long-range electrostatics. PET-MAD's energies favour large dipoles more than r²SCAN's do, so it probably exaggerates differences between layers. The slab's free faces can set its gap. The melt's height is fixed by an assumed volume for each oxide, which the added thickness mostly repeats.", "note": "This is one small glass. Its step scatters from glass to glass by 0.6 to 1.2 V, depending on the layer, so only the mean of many is a prediction. A state's shares are as the DFT code divides it among the atoms, and another division would give other shares.", "zero_of_the_shifts": "The blank only adds HfO₂ to HfO₂, which should shift nothing, yet its vacuum step lies 0.41 ± 0.05 V from that of the stack with no layer, for an unknown cause. So the zero of these shifts is unsure by about that much, and those from the blank were mostly more negative than the measured ones.", "threshold_shift_of_all_cells_V": {"mean": -0.725, "standard_error": 0.071, "cells": 125, "mean_from_the_stack_with_no_layer": -0.318}, "r2SCAN": {"vacuum_step_hafnia_less_silica_eV": -0.755, "slab_gap_eV": 2.146, "highest_filled_state_shares": {"Si": 0.0, "O": 0.95, "Hf": 0.05, "La": 0.0, "W": 0.0}, "lowest_empty_state_shares": {"Si": 0.02, "O": 0.37, "Hf": 0.0, "La": 0.01, "W": 0.6}, "threshold_shift_V": -1.391, "largest_force_left_eV_per_angstrom": 0.648, "dopants": {"La": {"effective_coordination_number": 5.01, "oxygen_bond_angstrom": 2.394, "share_of_its_oxygens_on_Si": 0.3, "share_of_its_oxygens_on_Hf": 0.37}, "W": {"effective_coordination_number": 4.48, "oxygen_bond_angstrom": 1.833, "share_of_its_oxygens_on_Si": 0.19, "share_of_its_oxygens_on_Hf": 0.26}}, "Si_O_Si_bridges": 41, "oxygens_on_one_Si": 14, "O_O_bonds": 0}, "structure_from_the_learned_potentials": {"cell_angstrom": [10.5, 10.5, 32.0], "elements": "Si O O Si O O Si O O O O O O O O O O O Si Si O Si O O O O Si Si O O Si O O Si Si O Si O Si Si O O O O Si Si O O O O O O O Si Si O O O Si Si Si O O Si O O O Si O O O Si O Hf Hf O Hf O O O Hf O O Hf O O O O O O Hf Hf Hf O O O O Hf O Hf Hf O O Hf Hf O O Hf O Hf Hf O Hf O Hf O Hf O O O O O Hf O O Hf O O O Hf O O O O O O O O O O O Hf O Hf La W O O O O O W La La W W O O O O La O O O W O O O O O O O O O La O La O O O O O W", "tags": "110110010111001001101111011001000100010100000111100100100011011010001010111222122112212221121211222211121221122221121111221122121121211221221112111111111111111111111111111111111111111", "positions_angstrom": [[4.211, 0.137, 11.593], [3.381, 6.426, 10.072], [6.627, 9.704, 5.508], [8.855, 3.918, 22.152], [6.95, 6.288, 12.295], [6.718, 4.893, 7.702], [4.509, 2.993, 8.415], [5.892, 2.904, 9.232], [7.6, 8.615, 7.8], [0.066, 3.866, 13.23], [3.65, 4.22, 11.846], [6.773, 8.95, 10.548], [5.556, 5.339, 5.364], [1.045, 4.351, 6.025], [4.16, 10.009, 10.073], [8.348, 3.036, 8.365], [1.243, 9.675, 5.639], [7.452, 4.588, 10.333], [0.029, 4.533, 11.718], [0.204, 8.68, 6.415], [2.909, 10.316, 12.422], [6.913, 9.507, 12.057], [4.408, 1.759, 11.661], [9.378, 5.623, 11.717], [4.457, 6.346, 7.484], [7.416, 8.682, 13.431], [2.999, 5.643, 11.453], [7.862, 9.688, 6.585], [9.864, 2.401, 6.328], [10.288, 3.27, 10.721], [4.021, 10.445, 8.524], [7.293, 3.114, 5.917], [2.915, 6.08, 5.391], [0.759, 2.347, 9.767], [3.371, 5.82, 8.547], [4.822, 3.277, 6.835], [7.117, 3.914, 8.945], [2.085, 2.42, 18.168], [1.555, 5.878, 6.281], [7.903, 5.943, 11.081], [3.652, 4.265, 8.964], [3.831, 10.454, 5.404], [1.917, 5.953, 7.862], [3.85, 1.557, 8.614], [6.113, 4.17, 6.363], [3.118, 2.692, 11.825], [8.166, 6.978, 9.841], [3.355, 6.739, 12.612], [5.466, 10.047, 12.418], [1.891, 1.73, 6.257], [5.171, 9.845, 7.543], [2.139, 2.375, 10.598], [8.015, 0.734, 7.073], [0.844, 2.901, 6.762], [3.587, 6.722, 14.302], [9.223, 9.119, 5.907], [2.683, 10.059, 7.689], [0.941, 3.118, 8.375], [0.135, 9.7, 9.442], [7.884, 8.509, 9.416], [2.395, 0.167, 6.202], [1.39, 5.382, 11.459], [8.369, 2.101, 16.911], [8.362, 2.306, 6.894], [1.037, 8.979, 10.526], [4.749, 7.971, 5.485], [0.517, 7.113, 6.024], [4.431, 6.442, 5.87], [9.068, 9.523, 9.791], [0.293, 8.938, 8.022], [0.33, 0.833, 9.456], [5.069, 9.499, 5.944], [6.387, 7.321, 16.605], [6.554, 2.227, 22.546], [6.638, 0.02, 19.506], [3.758, 9.113, 24.816], [4.875, 7.365, 25.105], [6.24, 0.362, 26.577], [7.647, 3.95, 23.239], [3.756, 5.618, 24.817], [4.873, 0.364, 25.102], [0.182, 0.361, 13.321], [2.433, 0.3, 22.81], [7.539, 9.107, 26.206], [3.758, 2.116, 24.815], [6.542, 5.263, 18.126], [9.008, 5.611, 24.817], [6.284, 2.108, 24.619], [8.683, 0.358, 26.628], [5.687, 1.457, 20.827], [9.193, 7.381, 21.051], [2.29, 9.112, 26.21], [1.394, 5.766, 22.468], [3.434, 3.865, 26.629], [9.908, 3.436, 18.74], [10.309, 3.841, 22.845], [8.683, 3.856, 26.626], [4.872, 3.866, 25.103], [8.688, 7.359, 26.634], [7.535, 2.107, 26.203], [3.949, 0.264, 21.44], [4.639, 7.428, 18.818], [2.246, 3.906, 22.301], [2.287, 2.114, 26.205], [4.144, 7.447, 20.945], [0.991, 3.864, 26.579], [9.009, 9.107, 24.816], [1.353, 9.03, 22.471], [7.793, 7.381, 22.59], [10.127, 7.359, 25.108], [10.123, 3.859, 25.103], [1.038, 9.102, 24.625], [7.538, 5.608, 26.206], [10.426, 0.389, 23.008], [6.65, 9.11, 22.532], [3.439, 7.366, 26.636], [1.382, 2.011, 22.402], [5.899, 1.473, 18.222], [5.148, 0.325, 23.041], [2.556, 7.345, 22.575], [6.286, 9.105, 24.621], [6.246, 7.359, 26.579], [4.104, 3.77, 21.096], [3.696, 0.163, 17.99], [6.241, 3.862, 26.577], [2.287, 5.614, 26.209], [2.858, 9.129, 20.907], [1.034, 2.108, 24.621], [8.16, 0.083, 12.243], [9.253, 0.379, 21.344], [6.285, 5.609, 24.62], [6.021, 6.592, 20.611], [1.036, 5.608, 24.623], [7.666, 0.446, 22.701], [6.932, 3.642, 15.096], [3.433, 0.365, 26.627], [9.007, 2.106, 24.813], [6.526, 9.129, 18.191], [0.996, 7.358, 26.584], [0.992, 0.364, 26.578], [7.948, 9.268, 20.885], [6.59, 5.68, 22.39], [5.192, 7.373, 22.851], [10.123, 0.358, 25.103], [1.658, 8.592, 12.553], [9.042, 9.745, 13.739], [8.426, 2.535, 21.393], [10.438, 9.106, 21.002], [8.154, 7.171, 19.227], [9.49, 6.259, 15.476], [0.385, 1.546, 20.728], [6.427, 7.013, 18.483], [7.377, 3.326, 19.078], [1.315, 4.559, 19.136], [7.623, 2.044, 15.314], [3.916, 1.986, 17.91], [8.809, 10.195, 15.397], [8.955, 2.019, 14.039], [8.521, 5.281, 21.332], [10.455, 7.344, 22.947], [10.478, 1.39, 18.171], [2.171, 2.359, 13.164], [10.034, 8.294, 13.62], [0.65, 8.523, 16.199], [0.611, 6.82, 15.907], [3.804, 8.236, 14.784], [3.051, 2.002, 20.997], [8.457, 0.854, 19.419], [1.1, 6.047, 17.422], [4.11, 2.38, 16.257], [0.42, 6.103, 20.73], [0.71, 2.155, 15.544], [6.351, 0.814, 15.182], [4.307, 3.454, 19.057], [5.097, 9.46, 16.357], [4.711, 5.69, 14.658], [6.96, 6.054, 14.591], [3.262, 5.594, 20.728], [5.405, 9.329, 20.872], [6.183, 4.028, 21.031], [4.959, 3.72, 23.006], [1.963, 6.37, 14.682], [0.459, 2.143, 13.855]]}, "structure_after_r2SCAN": {"cell_angstrom": [10.5, 10.5, 32.0], "elements": "Si O O Si O O Si O O O O O O O O O O O Si Si O Si O O O O Si Si O O Si O O Si Si O Si O Si Si O O O O Si Si O O O O O O O Si Si O O O Si Si Si O O Si O O O Si O O O Si O Hf Hf O Hf O O O Hf O O Hf O O O O O O Hf Hf Hf O O O O Hf O Hf Hf O O Hf Hf O O Hf O Hf Hf O Hf O Hf O Hf O O O O O Hf O O Hf O O O Hf O O O O O O O O O O O Hf O Hf La W O O O O O W La La W W O O O O La O O O W O O O O O O O O O La O La O O O O O W", "tags": "110110010111001001101111011001000100010100000111100100100011011010001010111222122112212221121211222211121221122221121111221122121121211221221112111111111111111111111111111111111111111", "positions_angstrom": [[4.266, 0.253, 11.562], [3.414, 6.468, 10.041], [6.627, 9.704, 5.508], [8.837, 4.13, 21.706], [6.839, 6.261, 12.308], [6.718, 4.893, 7.702], [4.509, 2.993, 8.415], [5.9, 2.889, 9.207], [7.6, 8.615, 7.8], [0.132, 4.071, 13.17], [3.543, 4.269, 11.798], [6.764, 9.101, 10.447], [5.556, 5.339, 5.364], [1.045, 4.351, 6.025], [4.17, 10.041, 10.079], [8.348, 3.036, 8.365], [1.243, 9.675, 5.639], [7.422, 4.552, 10.354], [-0.008, 4.654, 11.64], [0.204, 8.68, 6.415], [3.001, 10.48, 12.462], [6.974, 9.656, 11.943], [4.42, 1.879, 11.557], [9.32, 5.716, 11.63], [4.457, 6.346, 7.484], [7.528, 8.758, 13.24], [2.938, 5.704, 11.401], [7.862, 9.688, 6.585], [9.864, 2.401, 6.328], [10.27, 3.307, 10.732], [4.021, 10.445, 8.524], [7.293, 3.114, 5.917], [2.915, 6.08, 5.391], [0.698, 2.351, 9.762], [3.371, 5.82, 8.547], [4.822, 3.277, 6.835], [7.117, 3.914, 8.945], [2.086, 2.278, 17.904], [1.555, 5.878, 6.281], [7.788, 5.941, 11.092], [3.652, 4.265, 8.964], [3.831, 10.454, 5.404], [1.917, 5.953, 7.862], [3.85, 1.557, 8.614], [6.113, 4.17, 6.363], [3.07, 2.724, 11.767], [7.95, 6.947, 9.815], [3.264, 6.772, 12.578], [5.545, 10.197, 12.368], [1.891, 1.73, 6.257], [5.171, 9.845, 7.543], [2.095, 2.317, 10.557], [8.015, 0.734, 7.073], [0.844, 2.901, 6.762], [3.315, 6.829, 14.282], [9.223, 9.119, 5.907], [2.683, 10.059, 7.689], [0.941, 3.118, 8.375], [0.157, 9.713, 9.436], [7.864, 8.492, 9.407], [2.395, 0.167, 6.202], [1.33, 5.489, 11.273], [8.364, 2.333, 16.592], [8.362, 2.306, 6.894], [1.216, 9.13, 10.451], [4.749, 7.971, 5.485], [0.517, 7.113, 6.024], [4.431, 6.442, 5.87], [9.153, 9.326, 9.875], [0.293, 8.938, 8.022], [0.18, 0.864, 9.416], [5.069, 9.499, 5.944], [6.187, 7.708, 16.187], [6.541, 2.426, 22.121], [6.509, 0.354, 19.076], [3.742, 9.317, 24.363], [4.859, 7.569, 24.652], [6.224, 0.566, 26.124], [7.624, 4.188, 22.787], [3.74, 5.822, 24.364], [4.857, 0.568, 24.649], [0.152, 0.512, 13.116], [2.411, 0.517, 22.32], [7.523, 9.311, 25.753], [3.742, 2.32, 24.362], [6.579, 5.626, 17.529], [8.992, 5.815, 24.364], [6.268, 2.312, 24.166], [8.667, 0.562, 26.175], [5.619, 1.749, 20.436], [9.209, 7.594, 20.613], [2.274, 9.316, 25.757], [1.403, 5.994, 22.027], [3.418, 4.07, 26.176], [9.943, 3.622, 18.361], [10.286, 4.035, 22.399], [8.667, 4.06, 26.174], [4.857, 4.07, 24.65], [8.672, 7.564, 26.181], [7.519, 2.311, 25.75], [3.889, 0.477, 20.908], [4.559, 7.743, 18.38], [2.24, 4.127, 21.904], [2.272, 2.318, 25.752], [4.09, 7.7, 20.49], [0.976, 4.068, 26.126], [8.994, 9.311, 24.363], [1.324, 9.261, 22.02], [7.779, 7.57, 22.112], [10.111, 7.563, 24.655], [10.107, 4.063, 24.65], [1.023, 9.307, 24.172], [7.522, 5.812, 25.753], [10.408, 0.582, 22.566], [6.613, 9.33, 22.084], [3.423, 7.57, 26.183], [1.356, 2.225, 21.966], [6.003, 1.965, 17.855], [5.103, 0.52, 22.57], [2.544, 7.587, 22.159], [6.27, 9.31, 24.168], [6.23, 7.564, 26.126], [4.082, 4.006, 20.702], [4.116, 0.387, 18.52], [6.226, 4.066, 26.124], [2.271, 5.818, 25.756], [2.781, 9.322, 20.446], [1.018, 2.312, 24.168], [8.205, 0.235, 12.118], [9.193, 0.579, 20.929], [6.27, 5.813, 24.168], [6.022, 6.868, 20.074], [1.02, 5.812, 24.17], [7.641, 0.664, 22.297], [6.674, 3.647, 14.853], [3.418, 0.569, 26.174], [8.991, 2.311, 24.36], [6.557, 9.358, 17.852], [0.98, 7.563, 26.131], [0.976, 0.568, 26.125], [7.905, 9.499, 20.471], [6.574, 5.902, 21.933], [5.188, 7.545, 22.368], [10.108, 0.562, 24.65], [1.732, 8.762, 12.523], [9.072, 9.849, 13.612], [8.396, 2.746, 20.967], [10.407, 9.321, 20.548], [8.155, 7.408, 18.8], [9.106, 6.556, 15.36], [0.351, 1.733, 20.306], [6.41, 7.331, 18.135], [7.534, 3.723, 18.64], [1.368, 4.672, 18.724], [7.538, 2.141, 15.052], [3.936, 2.107, 17.777], [8.846, 10.459, 15.21], [8.924, 2.284, 13.808], [8.51, 5.463, 20.839], [10.44, 7.548, 22.487], [10.384, 1.47, 17.828], [2.129, 2.42, 13.099], [10.155, 8.435, 13.684], [0.328, 8.729, 16.331], [0.248, 7.11, 15.722], [3.574, 8.39, 14.601], [3.016, 2.264, 20.553], [8.385, 1.082, 19.028], [0.82, 6.134, 17.074], [3.996, 1.934, 16.056], [0.437, 6.279, 20.28], [0.652, 2.25, 15.404], [6.371, 0.813, 14.959], [4.09, 3.812, 18.564], [4.907, 9.623, 16.112], [4.322, 5.766, 14.829], [6.644, 6.066, 14.637], [3.257, 5.827, 20.343], [5.368, 9.538, 20.462], [6.128, 4.335, 20.535], [4.962, 3.922, 22.559], [1.647, 6.689, 14.502], [0.371, 2.296, 13.72]]}, "run_times": ["melt and quench of 2 cells with the learned potential PET-MAD, 64 runs (183 atoms): 2,870 to 6,989 s each on 4 vCPUs (AMD EPYC, Intel Xeon).", "r²SCAN relaxation, 127 runs (183 atoms): 169 to 1,057 s each on 16 vCPUs (AMD EPYC, Intel Xeon).", "HSE06 single point, 3 runs (183 atoms): 567 to 1,254 s each on 16 vCPUs (AMD EPYC, Intel Xeon)."]}